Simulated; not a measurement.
{"formula": "Sr7CaMnFe7O24", "space_group": "R3m", "property": "orbital make-up of the electronic states", "method": {"name": "r²SCAN+U (U = 1.7 eV on Mn and 2.5 eV on Fe), with Löwdin's projections of the states", "program": "our DFT code", "known_error": "In our tests on eleven compounds of Cr to Ni, VASP's U, which acts on other orbitals than our DFT code's, gave the d states 1 to 9 points more of the valence edge, in one made the lowest empty state another band's, and moved the d states' centre up by up to 0.4 eV and the anion's p down by up to 0.6 in the five where those were compared, while another choice of orbitals often changes a share by 10 to 60% of itself."}, "notes": ["Our DFT code projects the states on free atoms' orbitals, made orthogonal by Löwdin's method, and our own script averages over energy, so counts and shares are approximate.", "A shell's centre is the mean energy of the middle 80% of its filled states, over all its element's atoms, and its marks are the means around their 10% and 90% points. Its count includes its share of the bonds, so a formally empty shell has one too.", "What a shell has below the lowest energy that is counted, as in the 2s bands of N, O and F, is left out, so its count can be short.", "Energies are from the Fermi level, and states are counted down to −12 eV. A shell may have gaps between its marks, so its centre is a mean and needn't be a level. Weight in a distant band can pull a mark far out, and the centre too.", "The U lowers the filled states of the shell that it acts on and raises the empty ones, so these figures depend on its size.", "Densities of states are of both spins, and are converged to about 5%, except beside narrow peaks and in dips. Those at the Fermi level are averaged over about 0.1 eV, so beside a steep edge they take in its tail.", "The rest of the states lies in shells that aren't named, such as most elements' outer s, or in no orbital, as between the atoms. Most metals' empty p shells aren't projected on, so their neighbours' counts and shares take in part of that weight.", "The empty d shells of Sr and Ca are projected on for the shares, and not for the counts.", "The d shells of Sr and Ca are wide enough to take in part of the neighbours' states, so their weight at the Fermi level can be too high.", "The remaining notes are on the crystal's structure and ground state.", "r²SCAN+U can choose the wrong magnetic order, or give one to a crystal that really has none."], "caution": "The crystal's structure or ground state is in some doubt; see the notes after the results.", "structure": {"cell": {"a": 10.853, "c": 13.292}, "sites": [["Sr", "3a", 0, 0, 0], ["Sr", "9b", 0.1663, 0.8337, 0.3326], ["Sr", "9b", 0.1671, 0.8329, 0.833], ["Ca", "3a", 0, 0, 0.4971], ["Mn", "3a", 0, 0, 0.2501], ["Fe", "3a", 0, 0, 0.7486], ["Fe", "9b", 0.1661, 0.8339, 0.5826], ["Fe", "9b", 0.1671, 0.8329, 0.083], ["O", "9b", 0.0833, 0.9167, 0.167], ["O", "9b", 0.0827, 0.9173, 0.6645], ["O", "9b", 0.2496, 0.7504, 0.4992], ["O", "9b", 0.2513, 0.7487, 0.0012], ["O", "18c", 0.0015, 0.2483, 0.5003], ["O", "18c", 0.0834, 0.4152, 0.6653]], "relaxed_in": "r²SCAN+U (U = 1.7 eV on Mn and 2.5 eV on Fe)", "starting_structure": "a calculated one from the Materials Project"}, "values": {"filled_shells": {"Mn 3d": {"electrons_per_atom": 4.8, "centre_eV": -3.96, "lower_mark_eV": -5.5, "upper_mark_eV": -1.1}, "Fe 3d": {"electrons_per_atom": 5.6, "centre_eV": -6.01, "lower_mark_eV": -7.4, "upper_mark_eV": -2.3}, "O 2p": {"electrons_per_atom": 5.1, "centre_eV": -2.57, "lower_mark_eV": -5.5, "upper_mark_eV": -0.8}}, "states_at_the_fermi_level_per_eV_per_atom": 0.12, "mean_states_per_eV_per_atom_in_ranges_from_the_fermi_level": {"−1.5 to 0 eV": 0.71, "−0.3 to 0 eV": 0.24, "0 to 0.3 eV": 0.096, "0 to 1.5 eV": 0.12}, "shares_at_the_fermi_level_percent": {"O 2p": 79, "Fe 3d": 15, "Mn 3d": 1, "the rest": 4}, "states_at_the_fermi_level_per_eV_per_atom_of_its_element": {"Sr 4d": 0.003, "Ca 3d": 0.002, "Mn 3d": 0.056, "Fe 3d": 0.1, "O 2p": 0.15}}, "ground_state": {"method": "r²SCAN+U", "program": "our DFT code", "energy_above_hull_meV_per_atom": 13, "magnetic_order": "ferromagnetic"}, "notes_on_the_results": {"notes": ["Within 1.5 eV of the Fermi level the density of states, per eV and atom and averaged over about 0.1 eV, is highest (1.21) at −1.25 eV. It stays above half of that from −2.68 to −0.58 eV, which reaches beyond those 1.5 eV. Within 1.5 eV of the Fermi level it is lowest (0.069) at +0.40 eV.", "The remaining notes are on the crystal's structure and ground state.", "The Fe ions lie on a symmetry axis and, by a rough count from the net moment, may have their d level partly filled, and no run started from a Jahn–Teller distortion that alternates from ion to ion. So r²SCAN+U could have missed a gap that needs such a distortion, or an order of the orbitals or charges.", "The electrons with a U may settle in several states, and this is the lowest that a search found in this cell.", "The crystal comes out as a metal with its U, which suits insulators: a U favours moments, and an order of charges or orbitals that would open a gap can be missed."]}, "run_times": {"this_property": ["Our DFT code, r²SCAN+U single point with density of states, 2 runs (40 atoms, 5×5×5 k-mesh, 9×9×9 k-mesh for the density of states, spin-polarised): 7.8 to 8.7 min each on 16 vCPUs (AMD EPYC).", "Of these, the runs added for the analysis of the shells (methods run: r²SCAN+U) used 2.3 vCPU-hours.", "Of these, the runs added for the analysis of the Fermi level (methods run: r²SCAN+U) used 2.1 vCPU-hours.", "A calculation may also rest on runs that weren't added for it."]}}